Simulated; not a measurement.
{"material": "amorphous In₆₅Zn₃₅ oxide", "family": "amorphous oxide semiconductors", "design": {"base": "Zn", "second": "In", "second_percent": 65, "third": null, "third_percent": 0, "fourth": null, "fourth_percent": 0}, "nominal_atomic_percent": {"In": 27.96, "O": 56.99, "Zn": 15.05}, "method": "One cell of this glass, which learned potentials quenched from the melt and DFT then relaxed. One cell's values scatter about the glass's. Springs kept the hot anions from pairing. So fast a quench leaves more disorder than a real glass has, and the composition may really crystallise or unmix. VASP then calculated the cells in r²SCAN+rVV10 at one k-point, without spin. A learned potential proposes how the ions follow a strain or a field, and directions in which it slides are pinned. That can leave one cell's modulus a fifth too high. The moduli are Voigt's averages, an upper bound. Neighbours are counted within 1.32 times the cation's usual distance to its three nearest anions, and their means are over the cations. The mean bond length averages each kind of bond's median. The formation energy is from the elements' crystals and molecules, with no correction. The electrons' responses are plain r²SCAN's. The spectrum is of independent electrons on a finer mesh, with the empty bands raised by HSE06's shift. Tauc's line is fitted where α is 30,000 to 200,000 per cm, and no gap is given where it ends well below the cells' lowest transitions. The index is at 633 nm, from ε∞ in a finite field, with that spectrum's dispersion.", "check_against_measurements": {"summary": "Against measurements on dense films and bulk glasses of oxides and oxynitrides, this method's mean error, and its root-mean-square error in a change, were: density 1% low and 5% (45 cases); Young's modulus 18% low and 21% (29 cases); index 1% high and 3% (34 cases); dielectric constant κ 3% low and 37% (76 cases); Tauc gap 13% low and 23% (31 cases, and 1 with no value). Over amorphous materials of all sorts, they were 1% high and 2% for 50 bond lengths, and 1% high and 13% for 53 coordination numbers. No formation energy or thermal conductivity was compared.", "properties": {"density": {"bar": "met", "least_change_taken_as_resolved": "12%"}, "Young's modulus": {"bar": "missed, with an error in a change of 21% (23% among films), against a bar of 11% and 64% for predicting no change", "least_change_taken_as_resolved": "26%"}, "refractive index": {"bar": "missed, with an error in a change of 4.1% among films, against a bar of 3.5% and 19% for predicting no change", "least_change_taken_as_resolved": "7%"}, "dielectric constant κ": {"bar": "missed, with an error in a change of 37% (45% among films), against a bar of 15% and 90% for predicting no change", "least_change_taken_as_resolved": "57%"}, "mean bond length": {"bar": "missed, with an error in a change of 2.7% among films, against a bar of 2% and 22% for predicting no change", "least_change_taken_as_resolved": "4%"}, "mean coordination number": {"bar": "missed, with an error in a change of 13% (15% among films), against a bar of 10% and 69% for predicting no change", "least_change_taken_as_resolved": "17%"}}}, "atoms_in_the_cell": {"In": 28, "O": 57, "Zn": 15}, "density_g_per_cm3": 6.519, "youngs_modulus_gpa": 101.431, "mean_coordination": 5.023, "mean_bond_length_angstrom": 2.102, "formation_energy_ev_per_atom": -1.708, "static_dielectric_constant": 18.694, "bulk_modulus_gpa": 112.249, "shear_modulus_gpa": 37.584, "hse06_gap_between_levels_at_gamma_ev": 1.867, "failures": [], "structure_from_the_learned_potential": {"cubic_cell_side_angstrom": 10.943, "positions_angstrom": {"In": [[10.116, 7.932, 1.495], [0.893, 7.29, 7.185], [6.104, 0.989, 5.272], [4.603, 4.37, 10.555], [9.11, 3.066, 5.622], [2.121, 1.498, 10.432], [0.948, 4.781, 10.741], [5.224, 10.232, 2.546], [7.542, 5.468, 0.309], [10.549, 10.208, 9.87], [9.342, 2.554, 0.113], [1.727, 1.624, 5.619], [7.48, 0.706, 8.348], [8.985, 5.434, 8.242], [6.806, 8.653, 6.079], [3.694, 9.452, 5.312], [4.184, 1.358, 7.936], [8.313, 10.605, 1.469], [0.177, 2.122, 2.753], [5.722, 1.342, 0.022], [3.352, 2.896, 2.314], [6.756, 2.951, 2.771], [2.218, 10.054, 1.8], [9.691, 10.674, 6.552], [10.876, 2.457, 8.212], [1.951, 7.845, 10.344], [6.02, 4.144, 7.681], [2.515, 4.603, 7.874]], "O": [[3.371, 6.247, 3.531], [5.512, 5.975, 0.717], [6.684, 4.219, 9.655], [2.051, 8.791, 6.327], [3.351, 10.263, 3.451], [0.277, 3.311, 6.322], [9.759, 1.081, 1.605], [1.98, 1.439, 1.597], [8.659, 6.465, 1.886], [10.901, 1.311, 9.99], [0.618, 0.595, 7.174], [7.656, 2.129, 4.476], [7.483, 10.63, 6.402], [9.057, 1.725, 7.277], [5.626, 0.076, 9.088], [0.7, 8.709, 8.743], [8.948, 9.208, 2.893], [6.045, 2.081, 7.177], [5.749, 9.925, 4.6], [4.397, 5.304, 8.579], [8.124, 3.746, 1.352], [4.16, 2.367, 9.841], [6.872, 7.773, 7.988], [0.694, 6.682, 0.759], [4.765, 7.828, 6.236], [10.117, 3.626, 3.903], [2.163, 3.187, 4.071], [3.137, 2.908, 6.813], [10.866, 3.715, 1.258], [9.882, 3.953, 9.429], [5.207, 3.024, 1.276], [3.62, 0.446, 6.102], [2.814, 0.126, 8.976], [7.702, 7.224, 4.809], [8.99, 10.035, 8.487], [1.636, 3.28, 9.29], [1.332, 9.896, 10.941], [6.237, 8.607, 1.738], [5.116, 4.901, 5.883], [7.867, 4.563, 6.629], [0.306, 0.696, 4.318], [1.532, 6.096, 9.061], [2.851, 4.395, 0.822], [4.054, 8.078, 9.672], [10.144, 8.934, 5.604], [0.054, 6.211, 3.744], [0.752, 8.786, 2.68], [7.788, 1.221, 10.389], [9.096, 9.188, 0.086], [3.047, 8.055, 1.274], [8.652, 6.605, 9.883], [4.898, 2.25, 3.905], [4.235, 10.806, 0.701], [10.107, 6.287, 6.762], [6.43, 4.978, 3.309], [2.051, 5.743, 6.173], [6.635, 0.75, 1.986]], "Zn": [[6.848, 5.471, 5.086], [4.879, 5.771, 2.567], [9.782, 4.945, 2.508], [0.818, 4.707, 4.848], [8.186, 8.383, 9.273], [1.792, 6.993, 2.632], [4.994, 7.243, 8.192], [4.202, 9.958, 9.865], [1.783, 10.071, 7.709], [3.765, 6.345, 5.407], [4.837, 7.805, 0.617], [7.515, 7.756, 2.921], [9.729, 7.102, 4.989], [10.652, 9.789, 3.936], [4.048, 3.45, 5.148]]}}, "structure_relaxed_by_dft": {"cubic_cell_side_angstrom": 10.917, "positions_angstrom": {"In": [[10.083, 7.902, 1.508], [0.853, 7.288, 7.138], [6.057, 0.969, 5.257], [4.597, 4.37, 10.524], [9.081, 3.051, 5.611], [2.116, 1.483, 10.412], [0.937, 4.77, 10.71], [5.197, 10.211, 2.529], [7.531, 5.462, 0.323], [10.513, 10.187, 9.857], [9.324, 2.545, 0.119], [1.729, 1.626, 5.614], [7.466, 0.705, 8.322], [8.923, 5.43, 8.237], [6.8, 8.624, 6.079], [3.699, 9.427, 5.297], [4.186, 1.36, 7.918], [8.282, 10.577, 1.488], [0.186, 2.119, 2.76], [5.711, 1.343, 0.023], [3.347, 2.892, 2.304], [6.74, 2.936, 2.767], [2.202, 10.038, 1.796], [9.683, 10.645, 6.535], [10.852, 2.457, 8.202], [1.936, 7.825, 10.307], [5.998, 4.134, 7.65], [2.488, 4.595, 7.845]], "O": [[3.359, 6.233, 3.523], [5.504, 5.972, 0.704], [6.702, 4.25, 9.61], [2.068, 8.767, 6.319], [3.333, 10.247, 3.448], [0.285, 3.302, 6.31], [9.74, 1.07, 1.617], [1.971, 1.429, 1.602], [8.623, 6.452, 1.9], [10.869, 1.311, 9.976], [0.635, 0.593, 7.168], [7.623, 2.106, 4.475], [7.468, 10.596, 6.378], [9.044, 1.718, 7.266], [5.621, 0.061, 9.059], [0.675, 8.684, 8.718], [8.928, 9.189, 2.914], [6.044, 2.077, 7.162], [5.749, 9.868, 4.562], [4.375, 5.279, 8.555], [8.109, 3.735, 1.352], [4.167, 2.374, 9.808], [6.884, 7.7, 7.973], [0.691, 6.669, 0.754], [4.768, 7.813, 6.232], [10.075, 3.614, 3.894], [2.138, 3.17, 4.054], [3.131, 2.896, 6.793], [10.846, 3.701, 1.261], [9.864, 3.955, 9.416], [5.2, 3.033, 1.261], [3.696, 0.457, 6.061], [2.82, 0.136, 8.951], [7.678, 7.208, 4.8], [8.966, 10.011, 8.465], [1.642, 3.265, 9.272], [1.34, 9.888, 10.899], [6.251, 8.622, 1.693], [5.091, 4.902, 5.867], [7.841, 4.547, 6.605], [0.286, 0.693, 4.337], [1.515, 6.082, 9.032], [2.841, 4.39, 0.819], [4.031, 8.051, 9.629], [10.158, 8.888, 5.62], [0.051, 6.202, 3.717], [0.752, 8.767, 2.67], [7.771, 1.22, 10.365], [9.073, 9.17, 0.104], [3.046, 8.05, 1.262], [8.674, 6.595, 9.897], [4.868, 2.245, 3.877], [4.21, 10.804, 0.695], [10.06, 6.251, 6.74], [6.409, 4.959, 3.291], [2.029, 5.74, 6.151], [6.61, 0.759, 1.992]], "Zn": [[6.831, 5.456, 5.067], [4.861, 5.755, 2.548], [9.743, 4.925, 2.498], [0.808, 4.697, 4.834], [8.178, 8.36, 9.27], [1.789, 6.969, 2.614], [4.985, 7.199, 8.168], [4.199, 9.924, 9.843], [1.786, 10.033, 7.714], [3.744, 6.343, 5.401], [4.834, 7.794, 0.595], [7.474, 7.749, 2.924], [9.691, 7.071, 4.961], [10.623, 9.76, 3.934], [4.041, 3.451, 5.129]]}}, "run_times": ["melt and quench on the learned potential PET-MAD-S 1.6 (with VASP's single points, to correct its pressure), 6 runs (100 atoms): 2,200 to 4,338 s each on 16 vCPUs (AMD EPYC, Intel Xeon).", "r²SCAN+rVV10 relaxation in VASP, 6 runs (100 atoms): 982 to 3,265 s each on 16 vCPUs (AMD EPYC).", "r²SCAN response to a field in VASP, 4 runs (100 atoms): 1,736 to 3,561 s each on 16 vCPUs (AMD EPYC, Intel Xeon).", "r²SCAN+rVV10 force constants in VASP, 4 runs (100 atoms): 1,968 to 4,486 s each on 16 vCPUs (AMD EPYC, Intel Xeon).", "r²SCAN+rVV10 elastic constants in VASP, 6 runs (100 atoms): 2,785 to 10,595 s each on 16 vCPUs (AMD EPYC).", "HSE06 levels in VASP, 4 runs (100 atoms): 275 to 428 s each on 16 vCPUs (AMD EPYC, Intel Xeon).", "r²SCAN optical spectrum in VASP, 4 runs (100 atoms): 1,401 to 2,256 s each on 16 vCPUs (AMD EPYC)."]}